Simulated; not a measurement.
{"series": "Loss of L from Mo(CO)3L as a neutral molecule, in the gas", "what_changes": "the ligand L", "about": "These values are gathered from the members' own records, and the series may have further members that aren't given here. A pair of members is compared in the methods that have both. The methods disagree on it if two put it in opposite orders, each by more than any stated margin, and it's otherwise too close to tell if one is within that margin. Signs are counted likewise. A percentage is null where the mean size is within the margin. Agreement between methods doesn't show that they're right.", "quantities": [{"quantity": "the reaction's enthalpy at 298 K, in kJ/mol", "methods_and_checks": ["Single points, in Gaussian bases, on PBE0-D3(BJ) structures, with shared vibrational and spin–orbit terms. CCSD(T) is in a triple-zeta basis, with MP2's correction to quadruple zeta. A member may never have been made. The check that follows covers only the members that are marked as within it. On 25 measured binding enthalpies of neutral ligands (mostly CO on transition metals, and amines and ethers on group 13), ωB97M-V is off by a mean of 13 kJ/mol (12%), and misses the marks that were set beforehand."], "members": [{"member": "Mo(C6H6)(CO)3 (L = C6H6, benzene)", "ωB97M-V": 260.1, "PBE0-D3(BJ)": 250.0, "r²SCAN-D4": 243.7, "ωB97M(2)": 292.8, "CCSD(T)": 277.7}, {"member": "Mo(PhEt)(CO)3 (L = PhEt, ethylbenzene)", "ωB97M-V": 270.1, "PBE0-D3(BJ)": 258.8, "r²SCAN-D4": 253.2, "ωB97M(2)": 303.7, "CCSD(T)": 288.5}], "agreement": {"margin": 4.0, "all methods": {"on_each_member's_sign": {"agree": 2, "disagree": 0}, "on_each_pair's_order": {"agree": 1, "disagree": 0}}, "PBE0-D3(BJ) against ωB97M-V": {"on_each_member's_sign": {"agree": 2, "disagree": 0}, "on_each_pair's_order": {"agree": 1, "disagree": 0}, "mean_difference": -10.7, "mean_absolute_difference_as_percent_of_the_mean_size": 4.0, "mean_absolute_difference_in_changes_between_members_as_percent_of_their_mean_size": 12.0}, "r²SCAN-D4 against ωB97M-V": {"on_each_member's_sign": {"agree": 2, "disagree": 0}, "on_each_pair's_order": {"agree": 1, "disagree": 0}, "mean_difference": -16.7, "mean_absolute_difference_as_percent_of_the_mean_size": 6.3, "mean_absolute_difference_in_changes_between_members_as_percent_of_their_mean_size": 5.0}, "ωB97M(2) against ωB97M-V": {"on_each_member's_sign": {"agree": 2, "disagree": 0}, "on_each_pair's_order": {"agree": 1, "disagree": 0}, "mean_difference": 33.1, "mean_absolute_difference_as_percent_of_the_mean_size": 12.5, "mean_absolute_difference_in_changes_between_members_as_percent_of_their_mean_size": 9.0}, "CCSD(T) against ωB97M-V": {"on_each_member's_sign": {"agree": 2, "disagree": 0}, "on_each_pair's_order": {"agree": 1, "disagree": 0}, "mean_difference": 18.0, "mean_absolute_difference_as_percent_of_the_mean_size": 6.8, "mean_absolute_difference_in_changes_between_members_as_percent_of_their_mean_size": 8.0}}}]}